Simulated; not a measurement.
{"series": "Conductors on both sides of about 10 Å of melt-quenched W2B", "what_changes": "the conductor", "about": "These values are gathered from the members' own records, and the series may have further members that aren't given here. A pair of members is compared in the methods that have both. The methods disagree on it if two put it in opposite orders, each by more than any stated margin, and it's otherwise too close to tell if one is within that margin. Signs are counted likewise. A percentage is null where the mean size is within the margin. Agreement between methods doesn't show that they're right.", "quantities": [{"quantity": "the specific resistance at 300 K, in fΩ m²", "methods_and_checks": ["Landauer transmission at zero bias between perfect leads, by plane-wave DFT, with every method on one structure. The value is 1/G − (1/G₁ + 1/G₂)/2, where G₁ and G₂ are the ballistic conductances of the two leads alone. Each quenched film is another random sample. In our first ten, a film's three samples spanned a median 19% in resistance, and 5% (but up to 42%) in rigid work. So a difference of that size between members may be chance, however well the methods agree on it. This method missed its lab check. On sharp joins of 27 pairs of elemental metals, the main method differed from the resistances measured in cold, mostly sputtered multilayers by a factor of 1.8 on average, with 16 too high, and several off by over threefold. A magnet counted by a quarter of the sum of its two spins' resistances. Without the 4 pairs that mix most in those samples the mean factor was 1.6. Where two pairs' measurements differ by over 75%, it ordered them rightly 83% of the time. Through a layer of h-BN it was many orders of magnitude under the one measurement, whose transferred sheet may not have been in clean contact. We found no usable measurement for a conducting liner, a residue or a compound's join."], "members": [{"member": "Cu(111)", "note": "The film is disordered, apart from any layering: in its most ordered slice of 16 heavy atoms, the strongest Bragg peak off the normal has 0.78 of a lattice's amplitude, against 0.71 for random places. Of its 20 B atoms, the lower lead bonds to 2 and the upper to 6. So its formula is only what was put in, and its own metal has less B to itself than in bulk W2B. Other samples, in r²SCAN: 2.35 (0.26 J/m² higher) and 2.25 (0.27 J/m² higher).", "r²SCAN": 2.28, "PBEsol": 2.19, "LAK": 2.39}, {"member": "Mo(110)", "note": "The film is disordered, apart from any layering: in its most ordered slice of 16 heavy atoms, the strongest Bragg peak off the normal has 0.79 of a lattice's amplitude, against 0.71 for random places. Of its 22 B atoms, the lower lead bonds to 2 and the upper to 5. Other samples, in r²SCAN: 2.43 (0.04 J/m² higher) and 2.49 (0.06 J/m² higher).", "r²SCAN": 2.31, "PBEsol": 2.17, "LAK": 2.48}, {"member": "Ru(0001)", "note": "The film is disordered, apart from any layering: in its most ordered slice of 16 heavy atoms, the strongest Bragg peak off the normal has 0.78 of a lattice's amplitude, against 0.68 for random places. Of its 19 B atoms, the lower lead bonds to 4 and the upper to 5. So its formula is only what was put in, and its own metal has less B to itself than in bulk W2B. Other samples, in r²SCAN: 2.22 (0.00 J/m² higher) and 2.37 (0.06 J/m² higher).", "r²SCAN": 2.32, "PBEsol": 2.24, "LAK": 2.4}, {"member": "W(110)", "note": "The film is disordered, apart from any layering: in its most ordered slice of 16 heavy atoms, the strongest Bragg peak off the normal has 0.80 of a lattice's amplitude, against 0.71 for random places. Of its 22 B atoms, the lower lead bonds to 6 and the upper to 4. So its formula is only what was put in, and its own metal has less B to itself than in bulk W2B. Other samples, in r²SCAN: 3.03 (0.17 J/m² higher) and 3.02 (0.35 J/m² higher).", "r²SCAN": 3.05, "PBEsol": 2.81, "LAK": 3.32, "PBEsol+SOC": 3.17}], "agreement": {"margin": 0.02, "all methods": {"on_each_member's_sign": {"agree": 4, "disagree": 0}, "on_each_pair's_order": {"agree": 3, "disagree": 1, "too_close_to_tell": 2}}, "PBEsol against r²SCAN": {"on_each_member's_sign": {"agree": 4, "disagree": 0}, "on_each_pair's_order": {"agree": 4, "disagree": 0, "too_close_to_tell": 2}, "mean_difference": -0.137, "mean_absolute_difference_as_percent_of_the_mean_size": 5.5, "mean_absolute_difference_in_changes_between_members_as_percent_of_their_mean_size": 22.8}, "LAK against r²SCAN": {"on_each_member's_sign": {"agree": 4, "disagree": 0}, "on_each_pair's_order": {"agree": 4, "disagree": 0, "too_close_to_tell": 2}, "mean_difference": 0.158, "mean_absolute_difference_as_percent_of_the_mean_size": 6.3, "mean_absolute_difference_in_changes_between_members_as_percent_of_their_mean_size": 27.2}}}, {"quantity": "the least rigid work of separation that was found, in J/m²", "methods_and_checks": ["Plane-wave DFT, at 0 K, with the other methods as single points. Each quenched film is another random sample. In our first ten, a film's three samples spanned a median 19% in resistance, and 5% (but up to 42%) in rigid work. So a difference of that size between members may be chance, however well the methods agree on it. The stack is parted at the weakest rigid cut that was found, which may run through the film, along one of its faces or just inside a lead. The rigid work of separation leaves each half's atoms as they were. Works of adhesion missed our lab check, on 12 similar pairs, nearly all with Cu. Clean cells at 0 K differed from the measurements, most of which were made hot, by 99% of their size on average (10 too high)."], "members": [{"member": "Cu(111)", "note": "The film is disordered, apart from any layering: in its most ordered slice of 16 heavy atoms, the strongest Bragg peak off the normal has 0.78 of a lattice's amplitude, against 0.71 for random places. Of its 20 B atoms, the lower lead bonds to 2 and the upper to 6. So its formula is only what was put in, and its own metal has less B to itself than in bulk W2B. The cut leaves the film whole, and tears 28 Cu from the lower lead (whose planes have 14). Other samples, in r²SCAN: 3.04 and 3.12.", "r²SCAN": 3.09, "PBEsol": 3.24, "RPBE": 2.19}, {"member": "Mo(110)", "note": "The film is disordered, apart from any layering: in its most ordered slice of 16 heavy atoms, the strongest Bragg peak off the normal has 0.79 of a lattice's amplitude, against 0.71 for random places. Of its 22 B atoms, the lower lead bonds to 2 and the upper to 5. The cut leaves 1 B of the film below it and 44 W + 21 B above. Other samples, in r²SCAN: 5.94 and 6.19.", "r²SCAN": 6.06, "PBEsol": 6.22, "RPBE": 5.29}, {"member": "Ru(0001)", "note": "The film is disordered, apart from any layering: in its most ordered slice of 16 heavy atoms, the strongest Bragg peak off the normal has 0.78 of a lattice's amplitude, against 0.68 for random places. Of its 19 B atoms, the lower lead bonds to 4 and the upper to 5. So its formula is only what was put in, and its own metal has less B to itself than in bulk W2B. The cut leaves the film whole, and tears 12 Ru from the lower lead (whose planes have 12). Other samples, in r²SCAN: 5.26 and 5.33.", "r²SCAN": 5.37, "PBEsol": 5.76, "RPBE": 4.53}, {"member": "W(110)", "note": "The film is disordered, apart from any layering: in its most ordered slice of 16 heavy atoms, the strongest Bragg peak off the normal has 0.80 of a lattice's amplitude, against 0.71 for random places. Of its 22 B atoms, the lower lead bonds to 6 and the upper to 4. So its formula is only what was put in, and its own metal has less B to itself than in bulk W2B. The cut leaves 1 B of the film below it and 44 W + 21 B above. Other samples, in r²SCAN: 6.46 and 6.48.", "r²SCAN": 6.28, "PBEsol": 6.52, "RPBE": 5.56}], "agreement": {"margin": 0.05, "all methods": {"on_each_member's_sign": {"agree": 4, "disagree": 0}, "on_each_pair's_order": {"agree": 6, "disagree": 0}}, "PBEsol against r²SCAN": {"on_each_member's_sign": {"agree": 4, "disagree": 0}, "on_each_pair's_order": {"agree": 6, "disagree": 0}, "mean_difference": 0.235, "mean_absolute_difference_as_percent_of_the_mean_size": 4.5, "mean_absolute_difference_in_changes_between_members_as_percent_of_their_mean_size": 7.8}, "RPBE against r²SCAN": {"on_each_member's_sign": {"agree": 4, "disagree": 0}, "on_each_pair's_order": {"agree": 6, "disagree": 0}, "mean_difference": -0.807, "mean_absolute_difference_as_percent_of_the_mean_size": 15.5, "mean_absolute_difference_in_changes_between_members_as_percent_of_their_mean_size": 5.9}}}]}